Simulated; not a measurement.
{"formula": "V4Cr2Ge3C3", "space_group": "C2/c", "property": "orbital make-up of the electronic states", "method": {"name": "r²SCAN, with Löwdin's projections of the states", "program": "our DFT code", "known_error": "In our tests on 61 crystals, our DFT code and VASP agreed within 0.05 eV on a centre and 1 point on a share nine times in ten, but another choice of orbitals often changes a share by 10 to 60% of itself, and typically moves a centre by 0.1 eV, or by 0.3 for an early metal's d and 0.7 for a metal's p."}, "notes": ["Our DFT code projects the states on free atoms' orbitals, made orthogonal by Löwdin's method, and our own script averages over energy, so counts and shares are approximate.", "A shell's centre is the mean energy of the middle 80% of its filled states, over all its element's atoms, and its marks are the means around their 10% and 90% points. Its count includes its share of the bonds, so a formally empty shell has one too.", "Energies are from the Fermi level, and states are counted down to −17 eV. A shell may have gaps between its marks, so its centre is a mean and needn't be a level. Weight in a distant band can pull a mark far out, and the centre too.", "Densities of states are of both spins, and are converged to about 5%, except beside narrow peaks and in dips. Those at the Fermi level are averaged over about 0.1 eV, so beside a steep edge they take in its tail.", "The rest of the states lies in shells that aren't named, such as most elements' outer s, or in no orbital, as between the atoms. Most metals' empty p shells aren't projected on, so their neighbours' counts and shares take in part of that weight.", "The remaining notes are on the crystal's structure and ground state.", "r²SCAN puts the magnetic metals Cr, Fe and Co too low in energy beside many of their compounds, so one that has been made can seem unstable, most of all where that element is among its competing phases.", "r²SCAN can give a metal moments that are too large, or that the real one lacks, and can choose the wrong order."], "structure": {"cell": {"a": 8.958, "b": 5.175, "c": 12.45, "beta": 103.91}, "sites": [["V", "8f", 0.1138, 0.0867, 0.0885], ["V", "8f", 0.2223, 0.0821, 0.4112], ["Cr", "8f", 0.0519, 0.4183, 0.9115], ["Ge", "4e", 0, 0.9084, 0.25], ["Ge", "8f", 0.1636, 0.4196, 0.2502], ["C", "4c", 0.25, 0.25, 0], ["C", "8f", 0.0846, 0.2469, 0.5001]], "relaxed_in": "r²SCAN", "starting_structure": "a calculated one from the Open Quantum Materials Database"}, "values": {"filled_shells": {"V 3d": {"electrons_per_atom": 3.9, "centre_eV": -2.81, "lower_mark_eV": -6.9, "upper_mark_eV": -0.4}, "Cr 3d": {"electrons_per_atom": 5.1, "centre_eV": -2.69, "lower_mark_eV": -6.5, "upper_mark_eV": -0.5}, "Ge 4s": {"electrons_per_atom": 1.4, "centre_eV": -9.15, "lower_mark_eV": -11.8, "upper_mark_eV": -4.7}, "Ge 4p": {"electrons_per_atom": 2.8, "centre_eV": -3.94, "lower_mark_eV": null, "upper_mark_eV": -1.6}, "C 2p": {"electrons_per_atom": 3.3, "centre_eV": -4.71, "lower_mark_eV": -6.2, "upper_mark_eV": -3.1}}, "states_at_the_fermi_level_per_eV_per_atom": 0.62, "mean_states_per_eV_per_atom_in_ranges_from_the_fermi_level": {"−1.5 to 0 eV": 0.54, "−0.3 to 0 eV": 0.6, "0 to 0.3 eV": 0.59, "0 to 1.5 eV": 0.8}, "shares_at_the_fermi_level_percent": {"V 3d": 58, "Cr 3d": 27, "Ge 4p": 8, "C 2p": 3, "Ge 4s": 2, "the rest": 2}, "states_at_the_fermi_level_per_eV_per_atom_of_its_element": {"V 3d": 1.08, "Cr 3d": 1.01, "Ge 4s": 0.043, "Ge 4p": 0.21, "C 2p": 0.085}}, "ground_state": {"method": "r²SCAN", "program": "our DFT code", "energy_above_hull_meV_per_atom": 31, "magnetic_order": "antiferromagnetic"}, "notes_on_the_results": {"notes": ["Part of Ge 4p lies far down, among the s bands, which pull its lower mark down to −8.7 eV, so that isn't given as a value.", "Within 1.5 eV of the Fermi level the density of states, per eV and atom and averaged over about 0.1 eV, is highest (1.00) at +1.05 eV. Within 1.5 eV of the Fermi level it is lowest (0.34) at the lower end of that range."]}, "run_times": {"this_property": ["Our DFT code, r²SCAN single point with density of states (48 atoms, 84 k-points, 624-point k-mesh for the density of states, spin-polarised): 6.0 min on 16 vCPUs (AMD EPYC)."]}}